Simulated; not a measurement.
{"formula": "Mg4InGa15", "space_group": "P4/mmm", "property": "electric field gradients and quadrupole couplings", "method": {"name": "r²SCAN", "program": "dft", "known_error": "In our tests on 74 crystals, 83 quadrupole couplings of various elements lay typically 10% from the measured ones, and within 25% four times in five, though small ones can be far off."}, "notes": ["The gradients are for atoms at rest. Vzz is the tensor's principal value of largest size. A coupling is the size of eQVzz/h, for the isotope's tabulated quadrupole moment Q (Stone, IAEA, INDC(NDS)-0833, 2021). A site's number counts its element's sites in the structure's order.", "Spin–orbit coupling is left out, which can move the gradients at and beside In. In our tests it moved some heavy elements' by next to nothing, and Bi's in Bi₂Se₃ by over half."], "caution": "Some of these results are doubtful; see the notes after them.", "structure": {"cell": {"a": 4.125, "c": 21.487}, "sites": [["Mg", "2g", 0, 0, 0.208], ["Mg", "2g", 0, 0, 0.4025], ["In", "1a", 0, 0, 0], ["Ga", "1c", 0.5, 0.5, 0], ["Ga", "2e", 0, 0.5, 0.5], ["Ga", "2h", 0.5, 0.5, 0.2084], ["Ga", "2h", 0.5, 0.5, 0.4027], ["Ga", "4i", 0, 0.5, 0.1098], ["Ga", "4i", 0, 0.5, 0.3053]], "relaxed_in": "r²SCAN", "starting_structure": "a calculated one from the Alexandria database"}, "values": {"sites": {"Mg1": {"Vzz_1e21_V_per_m2": 0.04, "asymmetry": 0.0, "isotope": "25Mg", "quadrupole_coupling_size_MHz": 0.197, "highest_NQR_line_MHz": 0.059}, "Mg2": {"Vzz_1e21_V_per_m2": 0.01}, "In": {"Vzz_1e21_V_per_m2": 4.68, "asymmetry": 0.0, "isotope": "115In", "quadrupole_coupling_size_MHz": 87.3, "highest_NQR_line_MHz": 14.6}, "Ga1": {"Vzz_1e21_V_per_m2": 2.66, "asymmetry": 0.0, "Vzz_axis": "along c", "isotope": "69Ga", "quadrupole_coupling_size_MHz": 11.0, "highest_NQR_line_MHz": 5.51}, "Ga2": {"Vzz_1e21_V_per_m2": 2.32, "asymmetry": 0.11, "Vzz_axis": "at right angles to c", "isotope": "69Ga", "quadrupole_coupling_size_MHz": 9.6, "highest_NQR_line_MHz": 4.81}, "Ga3": {"Vzz_1e21_V_per_m2": 3.37, "asymmetry": 0.0, "Vzz_axis": "along c", "isotope": "69Ga", "quadrupole_coupling_size_MHz": 13.9, "highest_NQR_line_MHz": 6.97}, "Ga4": {"Vzz_1e21_V_per_m2": 2.94, "asymmetry": 0.0, "Vzz_axis": "along c", "isotope": "69Ga", "quadrupole_coupling_size_MHz": 12.1, "highest_NQR_line_MHz": 6.07}, "Ga5": {"Vzz_1e21_V_per_m2": -1.81, "asymmetry": 0.06, "Vzz_axis": "at right angles to c", "isotope": "69Ga", "quadrupole_coupling_size_MHz": 7.48, "highest_NQR_line_MHz": 3.74}, "Ga6": {"Vzz_1e21_V_per_m2": 2.17, "asymmetry": 0.15, "Vzz_axis": "at right angles to c", "isotope": "69Ga", "quadrupole_coupling_size_MHz": 8.97, "highest_NQR_line_MHz": 4.5}}}, "ground_state": {"method": "r²SCAN", "program": "dft", "energy_above_hull_meV_per_atom": 94, "magnetic_order": "none"}, "notes_on_the_results": {"notes": ["At Ga1, a coarser mesh of k-points changes the gradient by 14%.", "At Ga2, a coarser mesh of k-points changes the gradient by 5%.", "At Ga3, a coarser mesh of k-points changes the gradient by 6%.", "At Ga4, a coarser mesh of k-points changes the gradient by 10%.", "At Ga5, a coarser mesh of k-points changes the gradient by 11%.", "At Ga6, a coarser mesh of k-points changes the gradient by 9%.", "By Löwdin's projections, Ga1's p orbital along the axis of Vzz holds 0.54 electrons, and the two across it 0.61 each on average; Ga3's p orbital along the axis of Vzz holds 0.61 electrons, and the two across it 0.80 each on average; Ga4's p orbital along the axis of Vzz holds 0.61 electrons, and the two across it 0.79 each on average. These counts move charge from anions to cations, so they compare only between sites with like neighbours, and to about 0.03 electron. In our tests an imbalance of under 0.2 electron followed the gradient poorly.", "At Mg1, Mg2 and In, a coarser mesh of k-points may change the gradient by up to a quarter, or by 0.04 × 10²¹ V/m² where it is small.", "At Mg2 the asymmetry comes out as 0.00, and 25Mg's coupling and highest NQR line as 0.025 and 0.008 MHz. Only Vzz is given as a value, and it shows only that the gradient is near zero, since in a metal so small a one may be mostly the k-mesh's noise."]}, "run_times": {"this_property": ["r²SCAN single point with electric field gradients, 2 runs (20 atoms): 10 s (288 k-points) and 19 s (484 k-points) on 16 vCPUs.", "r²SCAN single point (20 atoms, 576 k-points): 19 s on 16 vCPUs (AMD EPYC).", "Together these used 13 vCPU-minutes."]}}